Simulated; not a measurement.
{"formula": "LiPb2IO6", "space_group": "C2/m", "property": "band gap", "method": {"name": "HSE06, without phonons or spin–orbit coupling, but for the values that name the coupling", "program": "dft", "known_error": "In our tests on ten halides of Tl or Pb, HSE06 without spin–orbit coupling missed the measured gap by 0.3 eV on average, either way."}, "notes": ["The change that spin–orbit coupling makes to the gap is from HSE06 made self-consistent with it.", "In our tests on five halides of Tl or Pb, HSE06's gap with the coupling was 0.4 to 1.0 eV narrower than the measured one.", "Coordinates of k are in the reciprocal axes of the conventional cell."], "values": {"band_gap_eV": 4.11, "gap_type": "indirect", "valence_top_at": "zone-boundary point k = (0.5, 0.5, −0.5)", "conduction_bottom_at": "Γ", "least_direct_gap_eV": 4.25, "least_direct_gap_at": "zone-boundary point k = (1, 0, 0)", "band_gap_with_spin_orbit_eV": 3.85, "gap_type_with_spin_orbit": "indirect, but nearly direct", "least_direct_gap_with_spin_orbit_eV": 3.87}, "structure": {"cell": {"a": 9.783, "b": 5.654, "c": 5.723, "beta": 125.45}, "sites": [["Li", "2a", 0, 0, 0], ["Pb", "4i", 0.2487, 0, 0.7441], ["I", "2d", 0, 0.5, 0.5], ["O", "4i", 0.2666, 0, 0.2205], ["O", "8j", 0.0257, 0.2642, 0.2953]], "relaxed_in": "r²SCAN", "starting_structure": "a calculated one from the Alexandria database"}, "ground_state": {"method": "r²SCAN", "program": "dft", "energy_above_hull_meV_per_atom": 0, "band_gap_eV": 3.22, "band_gap_with_spin_orbit_eV": 3.19, "magnetic_order": "none"}, "notes_on_the_results": {"notes": ["The remaining notes are on the crystal's structure and ground state.", "The crystal's relaxation began in space group P2_1/c with 20 atoms in the primitive cell, and ended within 0.03 Å of the higher symmetry of space group C2/m."]}, "run_times": {"this_property": ["HSE06 single point with band energies, 2 runs (10 atoms, bands at 3 k-points): 8 s (48 k-points) and 8 s (3×3×3 k-mesh) on 16 vCPUs.", "HSE06+SOC single point with band energies (10 atoms, 3×3×3 k-mesh, bands at 3 k-points): 35 s on 16 vCPUs (Intel Xeon).", "Together these used 14 vCPU-minutes."]}}